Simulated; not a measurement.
{"formula": "Y2Sc2Sn2C", "space_group": "I4/mmm", "property": "electric field gradients and quadrupole couplings", "method": {"name": "r²SCAN", "program": "dft", "known_error": "In our tests on 74 crystals, 83 quadrupole couplings of various elements lay typically 10% from the measured ones, and within 25% four times in five, though small ones can be far off."}, "notes": ["The gradients are for atoms at rest. Vzz is the tensor's principal value of largest size. A coupling is the size of eQVzz/h, for the isotope's tabulated quadrupole moment Q (Stone, IAEA, INDC(NDS)-0833, 2021).", "Spin–orbit coupling is left out, which can move the gradients at and beside Sn. In our tests it moved some heavy elements' by next to nothing, and Bi's in Bi₂Se₃ by over half."], "caution": "Some of these results are doubtful; see the notes after them.", "structure": {"cell": {"a": 4.529, "c": 15.731}, "sites": [["Y", "4e", 0, 0, 0.1589], ["Sc", "4c", 0, 0.5, 0], ["Sn", "4e", 0, 0, 0.3642], ["C", "2a", 0, 0, 0]], "relaxed_in": "r²SCAN", "starting_structure": "a calculated one from the Alexandria database"}, "values": {"sites": {"Y": {"Vzz_1e21_V_per_m2": -7.47, "asymmetry": 0.0}, "Sc": {"Vzz_1e21_V_per_m2": -10.3, "asymmetry": 0.04, "Vzz_axis": "at right angles to c (towards a neighbouring C)", "isotope": "45Sc", "quadrupole_coupling_size_MHz": 54.7, "highest_NQR_line_MHz": 11.7}, "Sn": {"Vzz_1e21_V_per_m2": -1.38, "asymmetry": 0.0}, "C": {"Vzz_1e21_V_per_m2": 0.7, "asymmetry": 0.0}}}, "ground_state": {"method": "r²SCAN", "program": "dft", "energy_above_hull_meV_per_atom": 0, "magnetic_order": "none"}, "notes_on_the_results": {"notes": ["Among the atoms of Sc, Vzz lies along 2 different directions.", "At Y, Sn and C, a coarser mesh of k-points may change the gradient by up to a quarter, or by 0.04 × 10²¹ V/m² where it is small.", "The remaining notes are on the crystal's structure and ground state.", "The ground state's bands, in r²SCAN, touch or overlap only slightly, and that functional can close a real gap."]}, "run_times": {"this_property": ["r²SCAN single point with electric field gradients (7 atoms, 2,700 k-points): 5 s on 16 vCPUs (AMD EPYC).", "r²SCAN single point with electric field gradients (7 atoms, 1,125 k-points): 16 s on 4 vCPUs (AMD EPYC).", "Together these used 2.4 vCPU-minutes."]}}